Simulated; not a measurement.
{"material": "amorphous Zr₅₉B₂₅Ti₁₆", "nominal_atomic_percent": {"B": 25.0, "Ti": 16.0, "Zr": 59.0}, "how_its_cells_were_made": "The learned potential PET-MAD-S 1.6 cooled 6 melts of about 100 atoms (starting temperature 3700 to 4100 K) at 100 to 110 K/ps, with its pressure corrected to DFT's, to 45% of their starting temperature, and then to 300 K in a few ps. VASP, in r²SCAN at one k-point, without spin, then relaxed each glass's atoms and volume at 0 K. So fast a quench leaves more disorder than a real glass has, and the composition may really crystallise or unmix.", "cell": "Number 3 of 6. One cell's values scatter about the glass's.", "atoms_in_the_cell": {"B": 24, "Ti": 16, "Zr": 58}, "structure": {"method": "A learned potential's quench, relaxed in r²SCAN by VASP.", "cubic_cell_side_angstrom": 12.106, "positions_angstrom": {"B": [[0.85, 9.18, 11.03], [5.03, 6.3, 8.46], [3.04, 3.18, 8.7], [7.83, 3.68, 7.21], [12.07, 6.86, 1.86], [3.75, 11.3, 10.42], [1.8, 1.35, 4.46], [4.04, 3.35, 10.27], [1.98, 1.76, 8.26], [5.08, 0.91, 1.13], [9.8, 8.91, 4.4], [10.91, 5.89, 0.97], [8.36, 7.93, 7.32], [7.16, 10.92, 7.45], [11.3, 3.57, 5.66], [5.69, 4.32, 1.15], [7.31, 4.22, 0.53], [11.84, 0.41, 1.78], [3.55, 8.09, 6.01], [7.64, 7.32, 10.51], [2.37, 7.59, 4.96], [3.96, 9.67, 6.42], [7.75, 0.01, 6.44], [11.42, 5.97, 8.25]], "Ti": [[0.63, 7.45, 9.27], [6.37, 5.02, 5.69], [4.59, 10.01, 1.75], [1.51, 1.8, 2.06], [11.1, 10.79, 5.48], [9.94, 4.81, 7.12], [3.38, 8.07, 8.31], [9.57, 2.08, 6.78], [8.45, 9.86, 5.96], [3.33, 9.55, 4.21], [9.6, 11.59, 7.69], [8.75, 5.9, 11.78], [4.6, 4.38, 3.43], [5.59, 8.05, 9.86], [9.83, 7.1, 9.39], [11.48, 2.01, 0.07]], "Zr": [[5.78, 5.41, 11.05], [5.93, 8.22, 6.76], [11.92, 11.24, 11.91], [1.69, 2.64, 10.63], [10.68, 8.09, 6.85], [8.76, 3.73, 4.6], [6.69, 8.23, 0.46], [1.15, 11.36, 3.47], [3.95, 0.86, 3.39], [11.07, 8.02, 11.81], [8.76, 3.46, 9.76], [5.79, 11.14, 5.32], [6.58, 2.5, 2.48], [0.71, 6.23, 6.26], [7.2, 1.0, 8.61], [9.14, 0.29, 10.58], [0.33, 1.23, 6.39], [6.45, 2.09, 5.72], [11.06, 5.4, 3.78], [3.7, 3.23, 0.67], [3.47, 2.58, 6.28], [9.37, 0.8, 1.28], [9.54, 3.82, 1.38], [5.55, 3.76, 8.38], [3.26, 9.12, 11.14], [6.29, 2.31, 11.44], [1.42, 9.35, 6.6], [2.05, 6.14, 3.11], [5.98, 11.27, 11.32], [1.44, 3.68, 4.54], [8.78, 0.47, 4.41], [7.2, 5.72, 2.45], [8.03, 9.43, 9.14], [11.2, 9.86, 9.33], [4.9, 10.52, 8.48], [0.55, 4.32, 1.29], [1.72, 11.41, 9.25], [7.48, 6.06, 8.4], [8.48, 6.9, 5.12], [8.88, 9.94, 12.09], [0.72, 3.9, 7.83], [4.9, 7.17, 4.0], [6.82, 11.65, 2.11], [9.58, 7.63, 2.22], [3.64, 5.67, 6.41], [2.93, 0.05, 0.35], [3.01, 5.45, 9.61], [11.36, 4.91, 10.57], [4.23, 1.17, 9.24], [0.09, 8.37, 4.04], [7.18, 9.04, 3.36], [10.31, 10.6, 2.68], [11.29, 1.99, 3.56], [1.65, 8.92, 1.53], [1.55, 6.61, 11.91], [2.89, 11.83, 6.16], [4.26, 6.63, 1.17], [11.37, 1.54, 9.14]]}}, "density": {"method": "The volume that VASP's r²SCAN gave after the learned potential's quench.", "known_error": "Against 31 measured amorphous metals it was 3% high on average, and its root-mean-square error in a change was 9%.", "g_per_cm3": 5.91}, "resistivity": {"method": "Calculated by the Kubo–Greenwood formula, in r²SCAN without spin, by our plane-wave PAW DFT code, at 500 eV on a shifted 3×3×3 mesh. The formula's delta function is broadened to a half-width of 0.1 eV at 1/e of its height. The conductivity is averaged over the axes. The structure is VASP's relaxed one, with no thermal motion, so the temperature enters only by the Fermi function. Spin–orbit coupling, localisation beyond the cell, and a real sample's impurities, voids and surfaces are left out.", "known_error": "It narrowly missed our bar on 93 measured amorphous metals with under 40% of Mn, Fe and Co. It was about 10% low on average, and the root-mean-square error of the logarithm was 26% (32% among films), against 53% for one constant. By a split made afterwards, the 71 that are based on transition metals give 21% against 28%, with 83% of clearly different pairs in the right order, where our bar is 85%. All ten that measure over 300 µΩ cm came out at 0.4 to 0.7 of that. Only one of the 93 held nitrogen, and none was a boride or phosphide of an early transition metal.", "cautions": ["Some of these results are doubtful; see the notes after them."], "at_300_k_microohm_cm": 201.0, "at_other_broadenings_microohm_cm": {"0.05 eV": 209.0, "0.2 eV": 188.0, "0.4 eV": 175.0}, "notes_on_the_results": {"cautions": ["In this cell, the program found no broadening at which the conductivity is level at 300 K.", "The ten checked alloys that were calculated at over 200 µΩ cm came out at 0.5 to 1.4 of their measured values, and mostly too low."]}}, "density_of_states": {"method": "Our sums over the same levels, in r²SCAN without spin, by our plane-wave PAW DFT code, each broadened by exp(−x²/s²) with s = 0.15 eV, and counting both spins.", "known_error": "It wasn't checked against measurements. A measured Sommerfeld coefficient is larger than the bare one, by the electrons' coupling to vibrations and spins.", "at_the_fermi_level_per_ev_and_atom": 0.87}, "run_times": ["r²SCAN ground state and Kubo–Greenwood sums in our DFT code (98 atoms): 187 s on 16 vCPUs (AMD EPYC)."]}